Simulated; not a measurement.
{"formula": "LiTlCdTe2", "space_group": "C2/m", "property": "orbital make-up of the electronic states", "method": {"name": "r²SCAN+rVV10, with Löwdin's projections of the states", "program": "our DFT code", "known_error": "In our tests on 61 crystals, our DFT code and VASP agreed within 0.05 eV on a centre and 1 point on a share nine times in ten, but another choice of orbitals often changes a share by 10 to 60% of itself, and typically moves a centre by 0.1 eV, or by 0.3 for an early metal's d and 0.7 for a metal's p."}, "notes": ["Our DFT code projects the states on free atoms' orbitals, made orthogonal by Löwdin's method, and our own script averages over energy, so counts and shares are approximate.", "A shell's centre is the mean energy of the middle 80% of its filled states, over all its element's atoms, and its marks are the means around their 10% and 90% points. Its count includes its share of the bonds, so a formally empty shell has one too.", "In our tests against measurement (in arXiv:1505.05245 and arXiv:2007.11150), r²SCAN put the d states of Zn and Cd 1.6 to 3.2 eV too high.", "Energies are from the valence-band top, and states are counted down to −17 eV. A shell may have gaps between its marks, so its centre is a mean and needn't be a level. Weight in a distant band can pull a mark far out, and the centre too.", "The shares of the highest filled and the lowest empty state are means over any states that are degenerate with them. Those within 0.3 eV can differ, since a flatter band nearby can outweigh that state.", "The rest of the states lies in shells that aren't named, such as most elements' outer s, or in no orbital, as between the atoms. Most metals' empty p shells aren't projected on, so their neighbours' counts and shares take in part of that weight.", "These states are calculated without spin–orbit coupling, which would split Te 5p and Tl 6p.", "The remaining notes are on the crystal's structure and ground state.", "The gap in r²SCAN+rVV10 is typically 20 to 30% too narrow, by our tests.", "With spin–orbit coupling a gap in r²SCAN+rVV10 is usually too narrow, so it needn't be nearer the real one than the gap without."], "values": {"filled_shells": {"Tl 6s": {"electrons_per_atom": 1.9, "centre_eV": -4.76, "lower_mark_eV": -5.8, "upper_mark_eV": -1.2}, "Tl 6p": {"electrons_per_atom": 1.1, "centre_eV": null, "lower_mark_eV": null, "upper_mark_eV": -0.9}, "Cd 4d": {"electrons_per_atom": 10.0, "centre_eV": -8.42, "lower_mark_eV": -8.7, "upper_mark_eV": -8.2}, "Te 5s": {"electrons_per_atom": 1.8, "centre_eV": -10.48, "lower_mark_eV": -11.2, "upper_mark_eV": -7.5}, "Te 5p": {"electrons_per_atom": 4.9, "centre_eV": -1.74, "lower_mark_eV": -4.2, "upper_mark_eV": -0.6}}, "shares_within_0.3_eV_of_the_valence_band_top_percent": {"Te 5p": 86, "Tl 6s": 8, "Tl 6p": 2, "Cd 4d": 2, "the rest": 2}, "shares_within_0.3_eV_of_the_conduction_band_bottom_percent": {"Tl 6p": 47, "Te 5p": 10, "Te 5s": 9, "Tl 6s": 1, "the rest": 32}, "shares_of_the_highest_filled_state_percent": {"Te 5p": 93, "Tl 6s": 2, "Cd 4d": 2, "Tl 6p": 2, "the rest": 1}, "shares_of_the_lowest_empty_state_percent": {"Tl 6p": 49, "Te 5s": 12, "Te 5p": 8, "Tl 6s": 1, "the rest": 30}}, "structure": {"cell": {"a": 14.473, "b": 4.689, "c": 11.364, "beta": 127.36}, "sites": [["Li", "4i", 0.1362, 0, 0.4262], ["Tl", "4i", 0.3246, 0, 0.8663], ["Cd", "4i", 0.4485, 0, 0.3009], ["Te", "4i", 0.0801, 0, 0.858], ["Te", "4i", 0.3206, 0, 0.4149]], "relaxed_in": "r²SCAN+rVV10", "starting_structure": "a calculated one from the Alexandria database"}, "ground_state": {"method": "r²SCAN+rVV10", "program": "our DFT code", "energy_above_hull_meV_per_atom": 26, "magnetic_order": "none"}, "notes_on_the_results": {"notes": ["Part of Tl 6p lies far down, among the s bands, which pull its lower mark down to −10.6 eV, and can pull its centre too, which comes out at −3.35 eV, so neither is given as a value."]}, "run_times": {"this_property": ["Our DFT code, r²SCAN+rVV10 single point with density of states (10 atoms, 6×6×6 k-mesh, 13×13×13 k-mesh for the density of states): 1.9 min on 16 vCPUs (Intel Xeon)."]}}